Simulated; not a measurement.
{"formula": "Mg2Si", "space_group": "Fm-3m", "property": "the elastic constants, and the bulk, shear and Young's moduli", "method": {"name": "small strains, starting from the crystal as relaxed in AM05", "program": "VASP 6.6.1", "run_in": "AM05", "as_run": ["VASP strained the relaxed crystal, in AM05."], "in_general": "The cell is strained slightly along each independent direction, its atoms are relaxed, and the elastic constants are read from the stresses, in the ground state's own method and magnetic order. The moduli are Hill's means for a dense polycrystal at 0 K. They say how a perfect crystal gives at first, and nothing of when it yields or breaks. Our DFT code, VASP or ABINIT gives the forces and stresses, and our own scripts fit the constants to them. Outside our DFT code they also relax the atoms, and they correct VASP's stress for its cutoff."}, "notes": ["VASP strained the relaxed crystal, in AM05."], "structure": {"cell": {"a": 6.329}, "sites": [["Mg", "8c", 0.25, 0.25, 0.25], ["Si", "4a", 0, 0, 0]], "relaxed_in": "AM05", "starting_structure": "a measured one from the Crystallography Open Database"}, "values": {"bulk_modulus_in_GPa": 55, "shear_modulus_in_GPa": 47, "Young's_modulus_in_GPa": 109}, "notes_on_the_results": {"notes": ["Elastic constants in GPa (atoms relaxed under strains of about 1%): C₁₁ = 118, C₁₂ = 23.7, C₄₄ = 46.3.", "A polycrystal, by Hill's mean: bulk modulus 55.1 GPa, shear modulus 46.6 GPa, Young's modulus 109 GPa, Poisson's ratio 0.17."]}, "run_times": {"this_calculation": ["The learned potential PET-OMat, finite-difference Hessian to precondition DFT's relaxation, 2 runs (3 atoms): 10 s each on 4 vCPUs (AMD EPYC).", "VASP, AM05 relaxation in a fixed cell for the elastic constants, 2 runs (3 atoms, 17×17×17 k-mesh, 2 steps): 89 s to 1.8 min each on 16 vCPUs (Intel Xeon).", "Together these used 53 vCPU-minutes."]}}